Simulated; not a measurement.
{"formula": "Cs3Er2I9", "space_group": "P6_3/mmc", "property": "lattice thermal conductivity", "of": {"temperature_K": 600}, "method": {"name": "the phonons' Boltzmann equation by relaxation times, with three-phonon and isotope scattering, and wave-like tunnelling between branches, on forces from r²SCAN+rVV10", "program": "Our DFT code and phono3py 4.13, with our own scripts for the force constants", "known_error": "In our tests near 300 K, some in PBEsol, crystals that were too anharmonic for this method or had imaginary modes came out at 0.3 to 4 times the measured value."}, "notes": ["Our tests of these vibrations against measurement had no crystal with a partly filled 4f shell in the core.", "The values leave out spin–orbit coupling.", "The remaining notes are on the crystal's structure and ground state.", "Er is calculated as trivalent, with its 4f electrons held in the core, so their moment and levels are left out. Its PAW file is pslibrary's, regenerated with an added f projector that was set by agreement with VASP.", "The gap in r²SCAN+rVV10 is usually too narrow, but the 4f levels that are left out, above all Pr's and Tb's, can really lie inside a wide gap, and make the real one narrower still.", "With spin–orbit coupling a gap in r²SCAN+rVV10 is usually too narrow, so it needn't be nearer the real one than the gap without.", "The ground state's values with spin–orbit coupling are our DFT code's without it, plus the changes that VASP finds in r²SCAN, since our DFT code can't add it with our PAW files that hold 4f electrons in the core."], "caution": "Some of these results are doubtful; see the notes after them.", "structure": {"cell": {"a": 8.324, "c": 20.943}, "sites": [["Cs", "2b", 0, 0, 0.25], ["Cs", "4f", "1/3", "2/3", 0.0716], ["Er", "4f", "1/3", "2/3", 0.6553], ["I", "6h", 0.5015, 0.003, 0.25], ["I", "12k", 0.1623, 0.3246, 0.5837]], "relaxed_in": "r²SCAN+rVV10", "starting_structure": "a measured one from the Crystallography Open Database"}, "values": {"conductivity_W_per_m_K": null}, "ground_state": {"method": "r²SCAN+rVV10", "program": "our DFT code", "energy_above_hull_meV_per_atom": 0, "magnetic_order_without_4f_moments": "none"}, "notes_on_the_results": {"notes": ["The conductivity isn't settled, since the fitted force constants give imaginary phonons, among them one of 4i cm⁻¹ at Γ, moving the atoms mostly perpendicular to c, with 100% of its kinetic energy on I (79% on I2 and 21% on I1), which may be the fit's error or a real instability.", "With the imaginary modes simply left out, phono3py gives 0.15 W/(m K) at 600 K, as a mean over directions, with principal values from 0.14 to 0.17. That is by relaxation times and tunnelling, and without four-phonon scattering. It may be far off, and counts as no value. In our test in DFT, five real crystals with modes of up to 110i cm⁻¹ came out at 0.3 to 1.9 times their measured conductivities.", "The 4f levels that are held in the core, which scatter phonons in a real crystal, are left out. An element's sites are numbered in the order in which the structure lists them.", "In its harmonic spectrum, by frozen waves, a mode at Γ or on the zone's boundary is too soft, beside the calculation's noise, to be sure of its frequency or that it's real.", "The remaining notes are on the crystal's structure and ground state.", "The ground state's band edges weren't searched for again with spin–orbit coupling, so its gap with that may be too wide."]}, "run_times": {"this_property": ["Drawing of randomly displaced supercells: 1 s on 4 vCPUs (AMD EPYC).", "Our DFT code, r²SCAN+rVV10 single point, 50 runs: from 11 s (84 atoms, 1 k-point) to 99 s (140 atoms, 2 k-points) on 16 vCPUs (AMD EPYC), summing to 38 min.", "Our DFT code, r²SCAN DFPT permittivity and Born charges with their ground state (28 atoms, 18 k-points, 32-point k-mesh for the field's response in a reduced basis): 11 min on 16 vCPUs (AMD EPYC).", "phono3py, harmonic phonons, after a fit of force constants to given forces (28 atoms, 243 q-points): 64 s on 16 vCPUs (AMD EPYC).", "phono3py, phonon Boltzmann transport by relaxation times with three-phonon scattering, after a fit of force constants to given forces (28 atoms, 243 q-points): 2.9 min on 16 vCPUs (AMD EPYC).", "Together these used 14 vCPU-hours."]}}